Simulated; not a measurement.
{"formula": "SrCrReO6", "space_group": "P312", "property": "magnetic ground state among collinear orders", "method": {"name": "r²SCAN+U (U = 1 eV on Cr)", "program": "dft", "known_error": "On oxides and halides with a U in our tests, it told rightly whether a magnet has a net moment or is an antiferromagnet in 158 of 184, missed measured ordered moments by 0.3 μB on average, and gave an order to 10 of 11 that really have none. Its competing phases and elements may have used any of our builds. Put on one zero, their energies agreed within 0.13 meV per atom in nine of ten, but about one magnetic run in fifty ended in another state."}, "notes": ["The moments are spins alone, and a site's is that within a sphere whose radius is about 0.4 of its atom's shortest bond.", "The values with spin–orbit coupling rest on a further run, with no atom moved and the spins started along c. All the others leave it out.", "In our tests on oxides, the gap in r²SCAN with a U missed measured ones by 0.5 eV on average, and was about as often too wide as too narrow."], "caution": "Some of these results are doubtful; see the notes after them.", "values": {"magnetic_order": "antiferromagnetic", "kind_of_order_is_decided_in_this_method": true, "net_moment_μB_per_formula_unit": 0.0, "site_moments_μB": {"Cr": [2.37, -2.37]}, "with_spin_orbit": {"sizes_of_spin_moments_μB": {"Cr": 2.37}}, "without_it_on_the_same_k_points": {"sizes_of_spin_moments_μB": {"Cr": 2.37}}, "list_of_orders": [{"order": "the ground state's order (spins opposed in 2/3 of the Cr–Cr pairs at 5.14 Å and half at 5.31 Å)", "energy_meV_per_magnetic_atom": -0.8}, {"order": "spins opposed in 2/3 of the Cr–Cr pairs at 5.14 Å and all at 5.31 Å", "energy_meV_per_magnetic_atom": -0.7}, {"order": "spins opposed in 2/3 of the Cr–Cr pairs at 5.14 Å and none at 5.31 Å", "energy_meV_per_magnetic_atom": -0.7}, {"order": "parallel spins", "energy_meV_per_magnetic_atom": 0}]}, "structure": {"cell": {"a": 5.142, "c": 5.306}, "sites": [["Sr", "1a", 0, 0, 0], ["Cr", "1d", "1/3", "2/3", 0.5], ["Re", "1f", "2/3", "1/3", 0.5], ["O", "6l", 0.3885, 0.0136, 0.6996]], "relaxed_in": "r²SCAN+U (U = 1 eV on Cr)", "starting_structure": "a calculated one from the Open Quantum Materials Database"}, "ground_state": {"method": "r²SCAN+U", "program": "dft", "energy_above_hull_meV_per_atom": 43}, "notes_on_the_results": {"notes": ["By their coarse meshes of k-points, the list's energies can be several meV off.", "The lowest orders that were compared lie within 1 meV per magnetic atom of each other, so in this method the crystal would order only below about 10 K, if at all, unless other pairs of spins couple more strongly.", "Spins are opposed in 2/3 of the Cr–Cr pairs at 5.14 Å and in half at 5.31 Å.", "This is the lowest state found from eight collinear starts. The list's distances and energies, per Cr, are from rougher runs with fewer k-points, on the structure relaxed from parallel spins. With the full k-points, and relaxed only where that promised a gain, this state lies 0.8 meV per Cr below parallel spins. Relaxing this order promised next to no gain, so its structure is the one to which the parallel start relaxed. The list leaves out further states, from +0.1 up."]}}